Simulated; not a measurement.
{"formula": "Ba3Zn3(TeO6)(PO4)2", "space_group": "P321", "property": "second-order optical susceptibility", "method": {"name": "r²SCAN perturbation theory to third order, for the electrons at low frequency with the ions held", "program": "The DFT code, with our own scripts for the figures over directions", "known_error": "In our tests on 17 crystals with gaps over 1.5 eV in r²SCAN, a main entry was typically 15% from the one measured with infrared light and at worst 3 times it, in NaNO₂, and small entries were far rougher."}, "notes": ["The response has local fields but no excitons, and keeps r²SCAN's own gap, which is about 3.8 eV on its k-mesh, though a mesh can miss the band edges.", "d is half of χ⁽²⁾, in Voigt's notation with x along a and z along c. Symmetry, and Kleinman's at low frequency, gives the entries that aren't listed, and all change sign in the inverted crystal.", "A powder's d is Kurtz and Perry's root mean square over orientations, which ignores phase matching. The largest d is a size, without its sign.", "Miller's ratio is the powder's d over the cube of the mean linear susceptibility.", "r²SCAN can make the gap of an oxide of Zn far too narrow and the electrons' response too large, as in our tests it made ZnO's d₃₃ three times what Zu et al. (arXiv:2304.14532) measured.", "The values leave out spin–orbit coupling.", "The remaining notes are on the crystal's structure and ground state.", "The gap in r²SCAN is typically 20 to 30% too narrow, by our tests."], "values": {"powder_d_pm_per_V": 0.93, "largest_d_with_pump_and_harmonic_polarised_alike_pm_per_V": 1.35, "light_polarised_for_that_d": "along a", "d_pm_per_V": {"d11": -1.35}, "refractive_indices_for_light_polarised": {"across c": 1.767, "along c": 1.784}, "miller_ratio_pm_per_V": 0.095}, "structure": {"cell": {"a": 8.486, "c": 5.294}, "sites": [["Ba", "3e", 0.438, 0, 0], ["Zn", "3f", 0.7657, 0, 0.5], ["P", "2d", "1/3", "2/3", 0.535], ["Te", "1a", 0, 0, 0], ["O", "2d", "1/3", "2/3", 0.2463], ["O", "6g", 0.0982, 0.2164, 0.207], ["O", "6g", 0.1879, 0.7069, 0.645]], "relaxed_in": "r²SCAN", "starting_structure": "a measured one from the Crystallography Open Database"}, "ground_state": {"method": "r²SCAN", "program": "dft", "energy_above_hull_meV_per_atom": 0, "magnetic_order": "none"}, "run_times": {"this_property": ["r²SCAN DFPT Raman tensors and χ⁽²⁾ with their ground state (23 atoms, 12 k-points, 36-point k-mesh for the density and further k-points of its own for the field's response): 1.7 min on 16 vCPUs (AMD EPYC)."]}}